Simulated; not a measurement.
{"formula": "CuGaAl", "space_group": "P4_2/mmc", "property": "electric field gradients and quadrupole couplings", "method": {"name": "r²SCAN", "program": "dft", "known_error": "In our tests on 74 crystals, 83 quadrupole couplings of various elements lay typically 10% from the measured ones, and within 25% four times in five, though small ones can be far off."}, "caution": "Some of these results are doubtful; see the notes after them.", "structure": {"cell": {"a": 4.031, "c": 5.785}, "sites": [["Cu", "2c", 0, 0.5, 0], ["Ga", "2e", 0, 0, 0.25], ["Al", "2f", 0.5, 0.5, 0.25]], "relaxed_in": "r²SCAN", "starting_structure": "a calculated one from the Open Quantum Materials Database"}, "values": {"sites": null}, "ground_state": {"method": "r²SCAN", "program": "dft", "energy_above_hull_meV_per_atom": 10, "magnetic_order": "none"}, "notes_on_the_results": {"notes": ["The gradients are for atoms at rest. Vzz is the tensor's principal value of largest size, in 10²¹ V/m², and η its asymmetry. C_Q is the size of eQVzz/h, for ⁶³Cu, which has spin 3/2 and Q = −220 mb (Stone, IAEA, INDC(NDS)-0833, 2021). None is given as a value, since a gradient at Cu didn't settle.", "The gradient at Cu didn't settle, since its Vzz of about +0.18 changes by 0.05 on a coarser mesh of k-points.", "Vzz at other sites: Ga +2.64, Al −0.81.", "At another element's site that isn't called unsure, a coarser mesh of k-points may change the gradient by up to a quarter, or by 0.04 × 10²¹ V/m² where it is small.", "The remaining notes are on the crystal's structure and ground state.", "The crystal lies 10 meV per atom above another structure of this formula, one from Alexandria in space group F-43m."]}, "run_times": {"this_property": ["r²SCAN single point with electric field gradients (6 atoms, 4,000 k-points): 11 s on 16 vCPUs (Intel Xeon).", "r²SCAN single point with electric field gradients (6 atoms, 1,936 k-points): 21 s on 4 vCPUs (Intel Xeon).", "Together these used 4.3 vCPU-minutes."]}}